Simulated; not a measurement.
{"formula": "ScMgPt4Ga2", "space_group": "P4/mmm", "property": "plasma frequency and Fermi velocity", "method": {"name": "r²SCAN", "program": "The DFT code and BoltzTraP2 26.3.1", "known_error": "In our tests on 28 metals, its plasma frequencies missed the measured ones by 13% in the median and were mostly too high, most of all in the magnets Fe and FeSn, at 1.7 and 2.6 times the measured."}, "notes": ["BoltzTraP2 interpolated the bands from 164 irreducible k-points. The sums over the Fermi surface are at 300 K, without spin–orbit coupling. The plasma frequency is Drude's, unscreened. All electrons are taken to have one mean free path λ, which isn't calculated. Correlations that make electrons heavier are left out."], "caution": "The crystal's structure or ground state is in some doubt; see the notes after the results.", "values": {"plasma_frequency_eV": 6.21, "rms_fermi_velocity_1e5_m_per_s": 9.19, "resistivity_times_mean_free_path_1e-16_ohm_m2": 11.9, "lowest_plasma_frequency_eV": 2.29, "highest_plasma_frequency_eV": 7.43, "resistivity_times_mean_free_path_along_best_axis_1e-16_ohm_m2": 8.35, "resistivity_times_mean_free_path_along_worst_axis_1e-16_ohm_m2": 77.3}, "structure": {"cell": {"a": 4.654, "c": 5.75}, "sites": [["Sc", "1a", 0, 0, 0], ["Mg", "1d", 0.5, 0.5, 0.5], ["Pt", "4i", 0, 0.5, 0.2541], ["Ga", "1b", 0, 0, 0.5], ["Ga", "1c", 0.5, 0.5, 0]], "relaxed_in": "r²SCAN", "starting_structure": "a calculated one from the Open Quantum Materials Database"}, "ground_state": {"method": "r²SCAN", "program": "dft", "energy_above_hull_meV_per_atom": 74, "magnetic_order": "none"}, "notes_on_the_results": {"notes": ["The plasma frequency is 7.43 eV in the ab plane and 2.29 along c, with a root mean square of 6.21. On their own k-mesh, these sums have 0.27 states per eV and atom at the Fermi level.", "The resistivity times λ is 8.35 × 10⁻¹⁶ Ω m² in the ab plane and 77.3 along c, with a harmonic mean of 11.9.", "The remaining notes are on the crystal's structure and ground state.", "Started from a learned potential's guess instead, DFT relaxes the crystal into another form, with space group P4/mmm and 15.40 Å³ per atom, which is 3 meV per atom lower."]}, "run_times": {"this_property": ["r²SCAN single point with band energies, 2 runs (8 atoms, 360 k-points): 11 s (bands at 70 k-points) and 14 s (bands at 164 k-points) on 4 vCPUs (AMD EPYC).", "r²SCAN single point with band energies (8 atoms, 360 k-points, bands at 320 k-points): 10 s on 16 vCPUs (Intel Xeon).", "BoltzTraP2, band interpolation and Boltzmann transport, 2 runs (8 atoms, 5 bands): 7 s (70 irreducible k-points) and 8 s (164 irreducible k-points) on 4 vCPUs (AMD EPYC).", "Together these used 5.3 vCPU-minutes."]}}